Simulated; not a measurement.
{"formula": "C15H12N2O3", "space_group": "P2_1", "property": "spin–orbit splittings at the band edges", "method": {"name": "r²SCAN with spin–orbit coupling", "program": "dft", "known_error": "In our tests on 11 semiconductors with no atom heavier than tellurium, r²SCAN's split-off energies were typically 5% under the measured ones (in Carrier and Wei, arXiv:cond-mat/0403409), while its gaps are usually too narrow, and its spin splittings have had only one test against measurement (Sakano et al., arXiv:1205.3005)."}, "notes": ["The bands, and so the gap, were made self-consistent with spin–orbit coupling, with no atom moved.", "Coordinates of k are in the reciprocal axes of the conventional cell.", "The remaining notes are on the crystal's structure and ground state.", "In a crystal of molecules, the gap in r²SCAN+rVV10 was typically 35 to 45% narrower than by G₀W₀ in our tests."], "structure": {"cell": {"a": 8.292, "b": 9.385, "c": 9.153, "beta": 116.83}, "sites": [["C", "2a", 0.0091, 0, 0.363], ["C", "2a", 0.0513, 0.5602, 0.803], ["C", "2a", 0.1018, 0.7535, 0.2886], ["C", "2a", 0.1507, 0.448, 0.6211], ["C", "2a", 0.1483, 0.882, 0.3931], ["C", "2a", 0.2234, 0.9508, 0.8108], ["C", "2a", 0.2178, 0.3606, 0.2291], ["C", "2a", 0.2509, 0.9432, 0.972], ["C", "2a", 0.283, 0.0637, 0.5898], ["C", "2a", 0.3015, 0.9241, 0.5199], ["C", "2a", 0.3113, 0.0546, 0.764], ["C", "2a", 0.367, 0.0389, 0.0879], ["C", "2a", 0.428, 0.1498, 0.8805], ["C", "2a", 0.4557, 0.1419, 0.0417], ["C", "2a", 0.4731, 0.8441, 0.5912], ["H", "2a", 0.0133, 0.6841, 0.3167], ["H", "2a", 0.0273, 0.7815, 0.159], ["H", "2a", 0.124, 0.446, 0.166], ["H", "2a", 0.1331, 0.8754, 0.721], ["H", "2a", 0.1839, 0.8609, 1.0075], ["H", "2a", 0.1864, 0.3106, 0.3205], ["H", "2a", 0.2226, 0.6937, 0.3092], ["H", "2a", 0.2174, 0.2806, 0.1425], ["H", "2a", 0.3709, 0.1449, 0.5786], ["H", "2a", 0.3902, 0.0333, 0.2141], ["H", "2a", 0.4527, 0.7164, 0.8685], ["H", "2a", 0.4975, 0.2298, 0.8445], ["O", "2a", 0.0961, 0.1065, 0.481], ["O", "2a", 0.3925, 0.4274, 0.3078], ["O", "2a", 0.4898, 0.7197, 0.5645], ["N", "2a", 0.0902, 0.6077, 0.9307], ["N", "2a", 0.2718, 0.41, 0.6016]], "relaxed_in": "r²SCAN+rVV10", "starting_structure": "a measured one from the Crystallography Open Database"}, "values": {"r²SCAN_gap_without_the_coupling_eV": 3.66, "r²SCAN_gap_with_the_coupling_eV": 3.66, "valence_top_at": "near k = (0.33, 0, 0.17)", "conduction_bottom_at": "zone-boundary point k = (0, 0, 0.5)", "valence_spin_splitting_meV": 0, "conduction_spin_splitting_meV": 0, "conduction_spin_splitting_coefficient_α_eV_Å": "under 0.05"}, "ground_state": {"method": "r²SCAN+rVV10", "program": "dft", "energy_above_hull_meV_per_atom": 315, "magnetic_order": "none"}, "notes_on_the_results": {"notes": ["Without the coupling, neither edge is a threefold level that lies clear of the other bands, so no split-off energy is given.", "Spins at the valence edge: the band's two branches lie within 1 meV of each other. The edge lies 0.142 Å⁻¹ from the zone-boundary point k = (0.5, 0, 0), where time reversal makes them meet, and 1.4 meV higher than the band there. That is more than the splitting, so the edge has been moved by something else, and no linear coefficient describes it.", "Spins at the conduction edge: the band's two branches lie within 1 meV of each other. Near the zone-boundary point k = (0, 0, 0.5) they have no splitting that is linear in k, or one with a coefficient under 0.05 eV Å.", "The remaining notes are on the crystal's structure and ground state.", "Its volume ends 7% smaller than in the measured structure from which it began. The calculation leaves out thermal and zero-point expansion."]}, "run_times": {"this_property": ["r²SCAN single point, 2 runs (64 atoms): 14 s (16 k-points) and 16 s (72 k-points) on 16 vCPUs.", "r²SCAN single point with band energies, 3 runs (64 atoms, 16 k-points): from 14 s (bands at 20 k-points) to 31 s (bands at 70 k-points) on 16 vCPUs (AMD EPYC), summing to 61 s.", "r²SCAN+SOC single point with band energies (64 atoms, 16 k-points, with a search for the band edges over many further k-points): 1.9 min on 16 vCPUs (AMD EPYC).", "Together these used 54 vCPU-minutes."]}}